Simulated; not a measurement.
{"material": "amorphous Ga₀.₈Nb₀.₂O₁.₇ on GaN", "family": "amorphous insulators on GaN and silicon carbide", "design": {"channel": "GaN", "host": "Ga", "guest": "Nb", "share": 0.2, "nitrogen": 0}, "what": "one periodic stack of amorphous Ga₀.₈Nb₀.₂O₁.₇ and GaN(0001), with two interfaces", "formula": "Ga157Nb9H18N120O87", "method": "Quenched from the melt with the learned potential PET-MAD, and partly relaxed in r²SCAN with the channel's inner planes held. The barriers use this stack's line-up, HSE06 edges for the channel, and dielectric-dependent PBE0 edges for the vibrating glass. The channel is two mirrored halves, whose backs are capped with hydrogen and face each other across a gap.", "check_against_measurements": {"summary": "Barriers for holes were compared with 18 photoemission values from three groups, mostly of simple oxides on GaN. A change of insulator within one group's values was 0.63 eV off, against 1.03 eV for predicting no change, but among the metal oxides alone it was hardly better than predicting no change. Barriers for electrons failed the same check (1.6 eV off, no better than no change), and oxynitrides, the interface's own dipole and the other properties are unchecked.", "properties": {"barrier for holes": {"bar": "missed, with an error in a change of 0.63 eV, where 0.5 was allowed and predicting no change gives 1.03", "least_change_taken_as_resolved": "0.65 eV"}}, "failed": {"barrier for electrons": "an error in a change of 1.63 eV, against a bar of 0.50 and 1.60 for predicting no change"}}, "known_limit": "Against 12 measured cases on GaN and SiC, ten of this method's conduction edges were within about 0.8 eV, as often high as low. MgO's was about 3 eV too low, and that of an oxide of Al and Ti 1.5 eV too high. So a change in the barrier for electrons between insulators was no better than predicting none.", "caveats": ["By our own rule, a cell is partly crystallised if its cations' strongest Bragg peak is over half a perfect crystal's. Glassy ones have 0.15 to 0.4 of it, and some lie between.", "The hybrid's gaps of these glasses can miss those of real films by about 2 eV either way. Silica's is 9.9 eV against a measured 8.9 (Afanas'ev and Stesmans, 2000), and MgO's barriers on GaN are 2.3 eV for holes and 0.1 for electrons, against a measured 1.2 and 2.8 (Supardan and colleagues, 2019)."], "against_photoemission": "This very pair wasn't compared. In the check's Ga₂O₃ on GaN, the insulator's conduction edge over the channel's valence edge is 0.38 eV below one group's measured value, and the barrier for holes is within 0.1 eV of one group's measured value. This design may miss by another amount.", "quench_ps": 14.4, "partly_crystallised": false, "strongest_bragg_peak_of_the_cations": 0.215, "barriers_ev": {"electrons": 0.951, "holes": 1.303}, "r2scan_gap_at_one_k_point_ev": 2.389, "largest_force_left_ev_angstrom": 0.07, "structure_from_learned_potential": {"lattice_angstrom": [[9.567, 5.524, 0.0], [-9.567, 5.524, 0.0], [0.0, 0.0, 46.496]], "sites_fractional": [["Ga", 0.9887, 0.4994, 0.6048], ["Ga", 0.1647, 0.8322, 0.6019], ["Ga", 0.9936, 0.9968, 0.603], ["Ga", 0.1599, 0.3306, 0.6027], ["Ga", 0.3297, 0.662, 0.6032], ["Ga", 0.3268, 0.1606, 0.6034], ["Ga", 0.4889, 0.4908, 0.6039], ["Ga", 0.6595, 0.8295, 0.6026], ["Ga", 0.4955, 0.9955, 0.6019], ["Ga", 0.6585, 0.3249, 0.6027], ["Ga", 0.8287, 0.6662, 0.6039], ["Ga", 0.8281, 0.1629, 0.6017], ["N", 0.1612, 0.6616, 0.5904], ["N", 0.3305, 0.9972, 0.5888], ["N", 0.1607, 0.1635, 0.5899], ["N", 0.3261, 0.4947, 0.5891], ["N", 0.4941, 0.8284, 0.5888], ["N", 0.4936, 0.3275, 0.5895], ["N", 0.6582, 0.66, 0.5907], ["N", 0.8272, 0.9955, 0.5887], ["N", 0.6622, 0.1619, 0.5886], ["N", 0.8221, 0.4969, 0.5895], ["N", 0.9959, 0.8315, 0.5893], ["N", 0.994, 0.3344, 0.59], ["Ga", 0.166, 0.6655, 0.548], ["Ga", 0.3332, 1.0, 0.5472], ["Ga", 0.1662, 0.1663, 0.5477], ["Ga", 0.3328, 0.4995, 0.5475], ["Ga", 0.4993, 0.8326, 0.5472], ["Ga", 0.4994, 0.3328, 0.5477], ["Ga", 0.6656, 0.6654, 0.5481], ["Ga", 0.8326, 0.9993, 0.5472], ["Ga", 0.6662, 0.1663, 0.5471], ["Ga", 0.832, 0.4997, 0.5477], ["Ga", 0.9993, 0.8331, 0.5475], ["Ga", 0.9995, 0.3342, 0.5478], ["N", 0.0, 0.5, 0.5338], ["N", 0.1667, 0.8333, 0.5338], ["N", 0.0, 0.0, 0.5338], ["N", 0.1667, 0.3333, 0.5338], ["N", 0.3333, 0.6667, 0.5338], ["N", 0.3333, 0.1667, 0.5338], ["N", 0.5, 0.5, 0.5338], ["N", 0.6667, 0.8333, 0.5338], ["N", 0.5, 0.0, 0.5338], ["N", 0.6667, 0.3333, 0.5338], ["N", 0.8333, 0.6667, 0.5338], ["N", 0.8333, 0.1667, 0.5338], ["Ga", 0.0, 0.5, 0.4917], ["Ga", 0.1667, 0.8333, 0.4917], ["Ga", 0.0, 0.0, 0.4917], ["Ga", 0.1667, 0.3333, 0.4917], ["Ga", 0.3333, 0.6667, 0.4917], ["Ga", 0.3333, 0.1667, 0.4917], ["Ga", 0.5, 0.5, 0.4917], ["Ga", 0.6667, 0.8333, 0.4917], ["Ga", 0.5, 0.0, 0.4917], ["Ga", 0.6667, 0.3333, 0.4917], ["Ga", 0.8333, 0.6667, 0.4917], ["Ga", 0.8333, 0.1667, 0.4917], ["N", 0.1667, 0.6667, 0.478], ["N", 0.3333, 1.0, 0.478], ["N", 0.1667, 0.1667, 0.478], ["N", 0.3333, 0.5, 0.478], ["N", 0.5, 0.8333, 0.478], ["N", 0.5, 0.3333, 0.478], ["N", 0.6667, 0.6667, 0.478], ["N", 0.8333, 1.0, 0.478], ["N", 0.6667, 0.1667, 0.478], ["N", 0.8333, 0.5, 0.478], ["N", 0.0, 0.8333, 0.478], ["N", 1.0, 0.3333, 0.478], ["Ga", 0.1667, 0.6667, 0.4359], ["Ga", 0.3333, 1.0, 0.4359], ["Ga", 0.1667, 0.1667, 0.4359], ["Ga", 0.3333, 0.5, 0.4359], ["Ga", 0.5, 0.8333, 0.4359], ["Ga", 0.5, 0.3333, 0.4359], ["Ga", 0.6667, 0.6667, 0.4359], ["Ga", 0.8333, 1.0, 0.4359], ["Ga", 0.6667, 0.1667, 0.4359], ["Ga", 0.8333, 0.5, 0.4359], ["Ga", 0.0, 0.8333, 0.4359], ["Ga", 1.0, 0.3333, 0.4359], ["N", 0.0, 0.5, 0.4221], ["N", 0.1667, 0.8333, 0.4221], ["N", 0.0, 0.0, 0.4221], ["N", 0.1667, 0.3333, 0.4221], ["N", 0.3333, 0.6667, 0.4221], ["N", 0.3333, 0.1667, 0.4221], ["N", 0.5, 0.5, 0.4221], ["N", 0.6667, 0.8333, 0.4221], ["N", 0.5, 0.0, 0.4221], ["N", 0.6667, 0.3333, 0.4221], ["N", 0.8333, 0.6667, 0.4221], ["N", 0.8333, 0.1667, 0.4221], ["Ga", 0.0, 0.5, 0.38], ["Ga", 0.1667, 0.8333, 0.38], ["Ga", 0.0, 0.0, 0.38], ["Ga", 0.1667, 0.3333, 0.38], ["Ga", 0.3333, 0.6667, 0.38], ["Ga", 0.3333, 0.1667, 0.38], ["Ga", 0.5, 0.5, 0.38], ["Ga", 0.6667, 0.8333, 0.38], ["Ga", 0.5, 0.0, 0.38], ["Ga", 0.6667, 0.3333, 0.38], ["Ga", 0.8333, 0.6667, 0.38], ["Ga", 0.8333, 0.1667, 0.38], ["N", 0.1667, 0.6667, 0.3662], ["N", 0.3333, 1.0, 0.3662], ["N", 0.1667, 0.1667, 0.3662], ["N", 0.3333, 0.5, 0.3662], ["N", 0.5, 0.8333, 0.3662], ["N", 0.5, 0.3333, 0.3662], ["N", 0.6667, 0.6667, 0.3662], ["N", 0.8333, 1.0, 0.3662], ["N", 0.6667, 0.1667, 0.3662], ["N", 0.8333, 0.5, 0.3662], ["N", 0.0, 0.8333, 0.3662], ["N", 1.0, 0.3333, 0.3662], ["H", 0.3333, 1.0, 0.3443], ["H", 0.1667, 0.1667, 0.3443], ["H", 0.3333, 0.5, 0.3443], ["H", 0.5, 0.8333, 0.3443], ["H", 0.6667, 0.6667, 0.3443], ["H", 0.6667, 0.1667, 0.3443], ["H", 0.8333, 0.5, 0.3443], ["H", 0.0, 0.8333, 0.3443], ["H", 1.0, 0.3333, 0.3443], ["Ga", 0.0034, 0.4998, 0.9992], ["Ga", 0.1714, 0.8339, 0.002], ["Ga", 0.0084, 0.0059, 0.0017], ["Ga", 0.1718, 0.3361, 0.0024], ["Ga", 0.3329, 0.6633, 0.9981], ["Ga", 0.3484, 0.1727, 1.0], ["Ga", 0.5058, 0.5046, 0.999], ["Ga", 0.6692, 0.8347, 0.0008], ["Ga", 0.5026, 0.9982, 0.9987], ["Ga", 0.6695, 0.3353, 0.9996], ["Ga", 0.8359, 0.6703, 0.0007], ["Ga", 0.8305, 0.1638, 0.0007], ["N", 0.1687, 0.6652, 0.0138], ["N", 0.3389, 0.002, 0.0135], ["N", 0.1772, 0.1704, 0.0143], ["N", 0.3388, 0.5043, 0.0139], ["N", 0.4992, 0.8306, 0.0132], ["N", 0.5074, 0.3397, 0.0142], ["N", 0.6714, 0.6708, 0.0145], ["N", 0.8382, 0.0014, 0.0138], ["N", 0.6646, 0.1654, 0.014], ["N", 0.8378, 0.5031, 0.0129], ["N", 0.0046, 0.836, 0.0142], ["N", 0.9997, 0.3306, 0.0139], ["Ga", 0.1671, 0.6658, 0.0557], ["Ga", 0.3348, 0.0009, 0.0557], ["Ga", 0.1687, 0.1673, 0.0561], ["Ga", 0.3351, 0.5017, 0.0557], ["Ga", 0.4992, 0.8327, 0.0553], ["Ga", 0.5012, 0.3346, 0.0558], ["Ga", 0.667, 0.6669, 0.056], ["Ga", 0.8337, 0.0002, 0.056], ["Ga", 0.6657, 0.1663, 0.0557], ["Ga", 0.834, 0.5003, 0.0553], ["Ga", 0.0003, 0.8333, 0.0561], ["Ga", 0.9996, 0.3329, 0.0558], ["N", 0.0, 0.5, 0.0696], ["N", 0.1667, 0.8333, 0.0696], ["N", 0.0, 0.0, 0.0696], ["N", 0.1667, 0.3333, 0.0696], ["N", 0.3333, 0.6667, 0.0696], ["N", 0.3333, 0.1667, 0.0696], ["N", 0.5, 0.5, 0.0696], ["N", 0.6667, 0.8333, 0.0696], ["N", 0.5, 0.0, 0.0696], ["N", 0.6667, 0.3333, 0.0696], ["N", 0.8333, 0.6667, 0.0696], ["N", 0.8333, 0.1667, 0.0696], ["Ga", 0.0, 0.5, 0.1117], ["Ga", 0.1667, 0.8333, 0.1117], ["Ga", 0.0, 0.0, 0.1117], ["Ga", 0.1667, 0.3333, 0.1117], ["Ga", 0.3333, 0.6667, 0.1117], ["Ga", 0.3333, 0.1667, 0.1117], ["Ga", 0.5, 0.5, 0.1117], ["Ga", 0.6667, 0.8333, 0.1117], ["Ga", 0.5, 0.0, 0.1117], ["Ga", 0.6667, 0.3333, 0.1117], ["Ga", 0.8333, 0.6667, 0.1117], ["Ga", 0.8333, 0.1667, 0.1117], ["N", 0.1667, 0.6667, 0.1255], ["N", 0.3333, 1.0, 0.1255], ["N", 0.1667, 0.1667, 0.1255], ["N", 0.3333, 0.5, 0.1255], ["N", 0.5, 0.8333, 0.1255], ["N", 0.5, 0.3333, 0.1255], ["N", 0.6667, 0.6667, 0.1255], ["N", 0.8333, 1.0, 0.1255], ["N", 0.6667, 0.1667, 0.1255], ["N", 0.8333, 0.5, 0.1255], ["N", 0.0, 0.8333, 0.1255], ["N", 1.0, 0.3333, 0.1255], ["Ga", 0.1667, 0.6667, 0.1676], ["Ga", 0.3333, 1.0, 0.1676], ["Ga", 0.1667, 0.1667, 0.1676], ["Ga", 0.3333, 0.5, 0.1676], ["Ga", 0.5, 0.8333, 0.1676], ["Ga", 0.5, 0.3333, 0.1676], ["Ga", 0.6667, 0.6667, 0.1676], ["Ga", 0.8333, 1.0, 0.1676], ["Ga", 0.6667, 0.1667, 0.1676], ["Ga", 0.8333, 0.5, 0.1676], ["Ga", 0.0, 0.8333, 0.1676], ["Ga", 1.0, 0.3333, 0.1676], ["N", 0.0, 0.5, 0.1813], ["N", 0.1667, 0.8333, 0.1813], ["N", 0.0, 0.0, 0.1813], ["N", 0.1667, 0.3333, 0.1813], ["N", 0.3333, 0.6667, 0.1813], ["N", 0.3333, 0.1667, 0.1813], ["N", 0.5, 0.5, 0.1813], ["N", 0.6667, 0.8333, 0.1813], ["N", 0.5, 0.0, 0.1813], ["N", 0.6667, 0.3333, 0.1813], ["N", 0.8333, 0.6667, 0.1813], ["N", 0.8333, 0.1667, 0.1813], ["Ga", 0.0, 0.5, 0.2234], ["Ga", 0.1667, 0.8333, 0.2234], ["Ga", 0.0, 0.0, 0.2234], ["Ga", 0.1667, 0.3333, 0.2234], ["Ga", 0.3333, 0.6667, 0.2234], ["Ga", 0.3333, 0.1667, 0.2234], ["Ga", 0.5, 0.5, 0.2234], ["Ga", 0.6667, 0.8333, 0.2234], ["Ga", 0.5, 0.0, 0.2234], ["Ga", 0.6667, 0.3333, 0.2234], ["Ga", 0.8333, 0.6667, 0.2234], ["Ga", 0.8333, 0.1667, 0.2234], ["N", 0.1667, 0.6667, 0.2372], ["N", 0.3333, 1.0, 0.2372], ["N", 0.1667, 0.1667, 0.2372], ["N", 0.3333, 0.5, 0.2372], ["N", 0.5, 0.8333, 0.2372], ["N", 0.5, 0.3333, 0.2372], ["N", 0.6667, 0.6667, 0.2372], ["N", 0.8333, 1.0, 0.2372], ["N", 0.6667, 0.1667, 0.2372], ["N", 0.8333, 0.5, 0.2372], ["N", 0.0, 0.8333, 0.2372], ["N", 1.0, 0.3333, 0.2372], ["H", 0.3333, 1.0, 0.2591], ["H", 0.1667, 0.1667, 0.2591], ["H", 0.3333, 0.5, 0.2591], ["H", 0.5, 0.8333, 0.2591], ["H", 0.6667, 0.6667, 0.2591], ["H", 0.6667, 0.1667, 0.2591], ["H", 0.8333, 0.5, 0.2591], ["H", 0.0, 0.8333, 0.2591], ["H", 1.0, 0.3333, 0.2591], ["O", 0.5592, 0.8949, 0.9068], ["Ga", 0.1418, 0.2235, 0.8343], ["O", 0.8256, 0.0166, 0.9119], ["O", 0.1033, 0.4756, 0.7903], ["O", 0.5513, 0.7959, 0.8576], ["O", 0.5615, 0.9507, 0.7932], ["O", 0.9552, 0.3196, 0.7376], ["Ga", 0.6762, 0.5672, 0.8822], ["Ga", 0.6299, 0.4577, 0.7543], ["O", 0.6885, 0.7103, 0.9059], ["Ga", 0.3641, 0.3988, 0.7316], ["Ga", 0.213, 0.1896, 0.9489], ["Nb", 0.949, 0.8636, 0.8394], ["O", 0.5566, 0.5523, 0.7347], ["O", 0.4818, 0.1385, 0.9022], ["Ga", 0.4173, 0.8397, 0.8783], ["Ga", 0.1668, 0.4628, 0.9391], ["Ga", 0.6992, 0.868, 0.8868], ["O", 0.3026, 0.8217, 0.6847], ["O", 0.8512, 0.06, 0.7589], ["Ga", 0.5603, 0.2807, 0.9309], ["O", 0.1058, 0.0359, 0.841], ["Ga", 0.9398, 0.6093, 0.7307], ["O", 0.1457, 0.3295, 0.6431], ["O", 0.0835, 0.885, 0.689], ["O", 0.5381, 0.4079, 0.9077], ["Ga", 0.8196, 0.8492, 0.6601], ["O", 0.3267, 0.1423, 0.6426], ["O", 0.0353, 0.8451, 0.9096], ["O", 0.0589, 0.0421, 0.7454], ["Nb", 0.2794, 0.6874, 0.7112], ["O", 0.1914, 0.1933, 0.9108], ["O", 0.631, 0.4288, 0.6841], ["Nb", 0.4216, 0.6104, 0.8419], ["O", 0.1853, 0.3275, 0.7439], ["O", 0.2141, 0.5201, 0.6909], ["Ga", 0.0208, 0.8505, 0.9479], ["O", 0.6719, 0.8393, 0.9607], ["Ga", 0.9786, 0.891, 0.7204], ["O", 0.3761, 0.1962, 0.9596], ["O", 0.7965, 0.8185, 0.6993], ["O", 0.3653, 0.6567, 0.642], ["Ga", 0.1445, 0.4545, 0.8736], ["Ga", 0.0025, 0.1617, 0.9031], ["O", 0.2898, 0.2583, 0.8068], ["Nb", 0.4355, 0.7501, 0.7755], ["Ga", 0.2667, 0.9746, 0.6709], ["O", 0.6866, 0.331, 0.9604], ["O", 0.8411, 0.9117, 0.8605], ["O", 0.3206, 0.025, 0.7859], ["Ga", 0.8466, 0.415, 0.882], ["O", 0.8306, 0.1662, 0.6417], ["O", 0.27, 0.8125, 0.9052], ["Nb", 0.4574, 0.2992, 0.6711], ["O", 0.969, 0.1183, 0.6954], ["O", 0.4905, 0.9632, 0.9587], ["O", 0.7491, 0.2962, 0.9105], ["O", 0.4798, 0.6446, 0.8022], ["Ga", 0.0082, 0.7168, 0.6624], ["Ga", 0.3217, 0.8218, 0.9434], ["O", 0.4909, 0.5196, 0.8649], ["O", 0.4425, 0.2979, 0.7501], ["Ga", 0.7222, 0.0864, 0.7771], ["O", 0.7729, 0.2791, 0.6881], ["O", 0.3482, 0.3635, 0.6922], ["O", 0.3595, 0.2443, 0.8638], ["O", 0.066, 0.249, 0.8686], ["Ga", 0.672, 0.6831, 0.9449], ["O", 0.4395, 0.4399, 0.6422], ["O", 0.9515, 0.5295, 0.6421], ["O", 0.4113, 0.1309, 0.6904], ["Ga", 0.856, 0.3172, 0.9423], ["Nb", 0.9439, 0.3894, 0.8119], ["O", 0.6441, 0.2906, 0.6425], ["O", 0.8487, 0.7096, 0.6438], ["O", 0.9103, 0.869, 0.8009], ["Ga", 0.5019, 0.8252, 0.6621], ["O", 0.0541, 0.0217, 0.962], ["Ga", 0.7954, 0.4361, 0.6682], ["O", 0.0608, 0.7682, 0.8525], ["Ga", 0.9738, 0.0347, 0.7821], ["Ga", 0.0055, 0.1768, 0.732], ["O", 0.5071, 0.1791, 0.8203], ["Ga", 0.6257, 0.7282, 0.7184], ["Ga", 0.6661, 0.1333, 0.6616], ["O", 0.06, 0.5412, 0.8967], ["O", 0.8474, 0.7134, 0.9609], ["Nb", 0.0678, 0.7188, 0.8896], ["O", 0.7813, 0.2381, 0.7995], ["O", 0.6724, 0.3654, 0.8577], ["O", 0.4208, 0.9782, 0.8531], ["O", 0.2731, 0.4738, 0.9044], ["O", 0.9692, 0.0072, 0.6427], ["O", 0.8565, 0.5833, 0.8921], ["O", 0.66, 0.8299, 0.6429], ["Ga", 0.9899, 0.1758, 0.6595], ["O", 0.7781, 0.4414, 0.7419], ["O", 0.7903, 0.1443, 0.9615], ["Ga", 0.7211, 0.491, 0.8238], ["O", 0.3295, 0.5954, 0.748], ["O", 0.4769, 0.711, 0.6958], ["O", 0.2923, 0.6616, 0.8609], ["O", 0.5361, 0.5269, 0.9608], ["O", 0.2433, 0.4382, 0.8395], ["O", 0.1702, 0.831, 0.9616], ["Ga", 0.3069, 0.4796, 0.6622], ["Ga", 0.5636, 0.96, 0.7252], ["O", 0.6174, 0.9845, 0.688], ["O", 0.1086, 0.6114, 0.7348], ["Nb", 0.4077, 0.2168, 0.7899], ["O", 0.3173, 0.7722, 0.7993], ["O", 0.5098, 0.9846, 0.6414], ["O", 0.8848, 0.5174, 0.8081], ["O", 0.6085, 0.8362, 0.747], ["O", 0.0044, 0.3078, 0.9226], ["O", 0.9221, 0.5889, 0.6915], ["O", 0.1657, 0.8387, 0.6413], ["O", 0.9559, 0.398, 0.8529], ["O", 0.7579, 0.6439, 0.8449], ["O", 0.9069, 0.7392, 0.744], ["Nb", 0.4873, 0.1881, 0.864], ["Ga", 0.1282, 0.4582, 0.7524], ["O", 0.2973, 0.6497, 0.9575], ["Ga", 0.4138, 0.9651, 0.8118], ["O", 0.5992, 0.4234, 0.7933], ["Ga", 0.6705, 0.9849, 0.9394], ["Ga", 0.3561, 0.3653, 0.8944], ["O", 0.3878, 0.8463, 0.7396], ["O", 0.6466, 0.1292, 0.7441], ["Ga", 0.784, 0.2878, 0.727], ["O", 0.0127, 0.185, 0.8056], ["O", 0.0072, 0.4729, 0.9601], ["O", 0.1981, 0.3398, 0.9633]]}, "structure_after_r2scan": {"lattice_angstrom": [[9.567, 5.524, 0.0], [-9.567, 5.524, 0.0], [0.0, 0.0, 46.496]], "sites_fractional": [["Ga", 0.992, 0.5035, 0.605], ["Ga", 0.1678, 0.8362, 0.6019], ["Ga", 0.9968, 0.0012, 0.603], ["Ga", 0.1636, 0.3352, 0.6029], ["Ga", 0.3334, 0.6661, 0.6035], ["Ga", 0.33, 0.1647, 0.604], ["Ga", 0.4925, 0.4944, 0.6038], ["Ga", 0.6625, 0.8332, 0.6029], ["Ga", 0.4989, 0.9995, 0.6019], ["Ga", 0.6615, 0.3293, 0.6028], ["Ga", 0.8322, 0.6707, 0.6042], ["Ga", 0.8308, 0.1665, 0.6021], ["N", 0.1646, 0.6653, 0.5906], ["N", 0.3336, 0.0015, 0.5889], ["N", 0.1641, 0.1675, 0.5901], ["N", 0.3297, 0.4988, 0.5892], ["N", 0.4973, 0.8321, 0.5889], ["N", 0.4962, 0.3306, 0.5896], ["N", 0.6616, 0.664, 0.5909], ["N", 0.8297, 0.9991, 0.5889], ["N", 0.6654, 0.1663, 0.5887], ["N", 0.8253, 0.501, 0.5897], ["N", 0.9987, 0.8354, 0.5894], ["N", 0.997, 0.3379, 0.5902], ["Ga", 0.1664, 0.6659, 0.5481], ["Ga", 0.3336, 0.0006, 0.5473], ["Ga", 0.1666, 0.1668, 0.5479], ["Ga", 0.333, 0.4999, 0.5475], ["Ga", 0.4997, 0.833, 0.5473], ["Ga", 0.4996, 0.333, 0.5478], ["Ga", 0.666, 0.6659, 0.5482], ["Ga", 0.8328, 0.9998, 0.5473], ["Ga", 0.6666, 0.1668, 0.5472], ["Ga", 0.8322, 0.5003, 0.5479], ["Ga", 0.9996, 0.8336, 0.5475], ["Ga", 0.9999, 0.3347, 0.5479], ["N", 0.0, 0.5, 0.5338], ["N", 0.1667, 0.8333, 0.5338], ["N", 0.0, 0.0, 0.5338], ["N", 0.1667, 0.3333, 0.5338], ["N", 0.3333, 0.6667, 0.5338], ["N", 0.3333, 0.1667, 0.5338], ["N", 0.5, 0.5, 0.5338], ["N", 0.6667, 0.8333, 0.5338], ["N", 0.5, 0.0, 0.5338], ["N", 0.6667, 0.3333, 0.5338], ["N", 0.8333, 0.6667, 0.5338], ["N", 0.8333, 0.1667, 0.5338], ["Ga", 0.0, 0.5, 0.4917], ["Ga", 0.1667, 0.8333, 0.4917], ["Ga", 0.0, 0.0, 0.4917], ["Ga", 0.1667, 0.3333, 0.4917], ["Ga", 0.3333, 0.6667, 0.4917], ["Ga", 0.3333, 0.1667, 0.4917], ["Ga", 0.5, 0.5, 0.4917], ["Ga", 0.6667, 0.8333, 0.4917], ["Ga", 0.5, 0.0, 0.4917], ["Ga", 0.6667, 0.3333, 0.4917], ["Ga", 0.8333, 0.6667, 0.4917], ["Ga", 0.8333, 0.1667, 0.4917], ["N", 0.1667, 0.6667, 0.478], ["N", 0.3333, 1.0, 0.478], ["N", 0.1667, 0.1667, 0.478], ["N", 0.3333, 0.5, 0.478], ["N", 0.5, 0.8333, 0.478], ["N", 0.5, 0.3333, 0.478], ["N", 0.6667, 0.6667, 0.478], ["N", 0.8333, 1.0, 0.478], ["N", 0.6667, 0.1667, 0.478], ["N", 0.8333, 0.5, 0.478], ["N", 0.0, 0.8333, 0.478], ["N", 1.0, 0.3333, 0.478], ["Ga", 0.1667, 0.6667, 0.4359], ["Ga", 0.3333, 1.0, 0.4359], ["Ga", 0.1667, 0.1667, 0.4359], ["Ga", 0.3333, 0.5, 0.4359], ["Ga", 0.5, 0.8333, 0.4359], ["Ga", 0.5, 0.3333, 0.4359], ["Ga", 0.6667, 0.6667, 0.4359], ["Ga", 0.8333, 1.0, 0.4359], ["Ga", 0.6667, 0.1667, 0.4359], ["Ga", 0.8333, 0.5, 0.4359], ["Ga", 0.0, 0.8333, 0.4359], ["Ga", 1.0, 0.3333, 0.4359], ["N", 0.0, 0.5, 0.4221], ["N", 0.1667, 0.8333, 0.4221], ["N", 0.0, 0.0, 0.4221], ["N", 0.1667, 0.3333, 0.4221], ["N", 0.3333, 0.6667, 0.4221], ["N", 0.3333, 0.1667, 0.4221], ["N", 0.5, 0.5, 0.4221], ["N", 0.6667, 0.8333, 0.4221], ["N", 0.5, 0.0, 0.4221], ["N", 0.6667, 0.3333, 0.4221], ["N", 0.8333, 0.6667, 0.4221], ["N", 0.8333, 0.1667, 0.4221], ["Ga", 0.0, 0.5, 0.38], ["Ga", 0.1667, 0.8333, 0.38], ["Ga", 0.0, 0.0, 0.38], ["Ga", 0.1667, 0.3333, 0.38], ["Ga", 0.3333, 0.6667, 0.38], ["Ga", 0.3333, 0.1667, 0.38], ["Ga", 0.5, 0.5, 0.38], ["Ga", 0.6667, 0.8333, 0.38], ["Ga", 0.5, 0.0, 0.38], ["Ga", 0.6667, 0.3333, 0.38], ["Ga", 0.8333, 0.6667, 0.38], ["Ga", 0.8333, 0.1667, 0.38], ["N", 0.1667, 0.6667, 0.3662], ["N", 0.3333, 1.0, 0.3662], ["N", 0.1667, 0.1667, 0.3662], ["N", 0.3333, 0.5, 0.3662], ["N", 0.5, 0.8333, 0.3662], ["N", 0.5, 0.3333, 0.3662], ["N", 0.6667, 0.6667, 0.3662], ["N", 0.8333, 1.0, 0.3662], ["N", 0.6667, 0.1667, 0.3662], ["N", 0.8333, 0.5, 0.3662], ["N", 0.0, 0.8333, 0.3662], ["N", 1.0, 0.3333, 0.3662], ["H", 0.3333, 1.0, 0.3443], ["H", 0.1667, 0.1667, 0.3443], ["H", 0.3333, 0.5, 0.3443], ["H", 0.5, 0.8333, 0.3443], ["H", 0.6667, 0.6667, 0.3443], ["H", 0.6667, 0.1667, 0.3443], ["H", 0.8333, 0.5, 0.3443], ["H", 0.0, 0.8333, 0.3443], ["H", 1.0, 0.3333, 0.3443], ["Ga", 0.0037, 0.499, 0.9994], ["Ga", 0.1714, 0.8329, 0.002], ["Ga", 0.0075, 0.0047, 0.0017], ["Ga", 0.1715, 0.3348, 0.0025], ["Ga", 0.3335, 0.6629, 0.9982], ["Ga", 0.346, 0.1704, 0.0004], ["Ga", 0.5054, 0.5031, 0.9989], ["Ga", 0.6689, 0.8333, 0.0006], ["Ga", 0.502, 0.9975, 0.9987], ["Ga", 0.6684, 0.3338, 0.9992], ["Ga", 0.8355, 0.6688, 0.0005], ["Ga", 0.8305, 0.163, 0.0007], ["N", 0.1692, 0.6645, 0.0139], ["N", 0.3386, 0.0001, 0.0138], ["N", 0.1753, 0.1689, 0.0146], ["N", 0.3388, 0.5035, 0.0139], ["N", 0.4997, 0.8301, 0.0132], ["N", 0.5072, 0.3387, 0.0141], ["N", 0.6714, 0.6697, 0.0145], ["N", 0.8375, 0.0003, 0.0138], ["N", 0.6646, 0.1647, 0.0139], ["N", 0.8374, 0.5018, 0.0128], ["N", 0.0044, 0.8348, 0.0141], ["N", 0.9996, 0.3295, 0.014], ["Ga", 0.1672, 0.6658, 0.0557], ["Ga", 0.3348, 0.0006, 0.0558], ["Ga", 0.1683, 0.1671, 0.0562], ["Ga", 0.3352, 0.5017, 0.0557], ["Ga", 0.4993, 0.8326, 0.0553], ["Ga", 0.5014, 0.3347, 0.0556], ["Ga", 0.6669, 0.6668, 0.0559], ["Ga", 0.8336, 0.0, 0.0559], ["Ga", 0.6655, 0.1662, 0.0556], ["Ga", 0.8337, 0.5, 0.0552], ["Ga", 0.0002, 0.8331, 0.0561], ["Ga", 0.9995, 0.3327, 0.0559], ["N", 0.0, 0.5, 0.0696], ["N", 0.1667, 0.8333, 0.0696], ["N", 0.0, 0.0, 0.0696], ["N", 0.1667, 0.3333, 0.0696], ["N", 0.3333, 0.6667, 0.0696], ["N", 0.3333, 0.1667, 0.0696], ["N", 0.5, 0.5, 0.0696], ["N", 0.6667, 0.8333, 0.0696], ["N", 0.5, 0.0, 0.0696], ["N", 0.6667, 0.3333, 0.0696], ["N", 0.8333, 0.6667, 0.0696], ["N", 0.8333, 0.1667, 0.0696], ["Ga", 0.0, 0.5, 0.1117], ["Ga", 0.1667, 0.8333, 0.1117], ["Ga", 0.0, 0.0, 0.1117], ["Ga", 0.1667, 0.3333, 0.1117], ["Ga", 0.3333, 0.6667, 0.1117], ["Ga", 0.3333, 0.1667, 0.1117], ["Ga", 0.5, 0.5, 0.1117], ["Ga", 0.6667, 0.8333, 0.1117], ["Ga", 0.5, 0.0, 0.1117], ["Ga", 0.6667, 0.3333, 0.1117], ["Ga", 0.8333, 0.6667, 0.1117], ["Ga", 0.8333, 0.1667, 0.1117], ["N", 0.1667, 0.6667, 0.1255], ["N", 0.3333, 1.0, 0.1255], ["N", 0.1667, 0.1667, 0.1255], ["N", 0.3333, 0.5, 0.1255], ["N", 0.5, 0.8333, 0.1255], ["N", 0.5, 0.3333, 0.1255], ["N", 0.6667, 0.6667, 0.1255], ["N", 0.8333, 1.0, 0.1255], ["N", 0.6667, 0.1667, 0.1255], ["N", 0.8333, 0.5, 0.1255], ["N", 0.0, 0.8333, 0.1255], ["N", 1.0, 0.3333, 0.1255], ["Ga", 0.1667, 0.6667, 0.1676], ["Ga", 0.3333, 1.0, 0.1676], ["Ga", 0.1667, 0.1667, 0.1676], ["Ga", 0.3333, 0.5, 0.1676], ["Ga", 0.5, 0.8333, 0.1676], ["Ga", 0.5, 0.3333, 0.1676], ["Ga", 0.6667, 0.6667, 0.1676], ["Ga", 0.8333, 1.0, 0.1676], ["Ga", 0.6667, 0.1667, 0.1676], ["Ga", 0.8333, 0.5, 0.1676], ["Ga", 0.0, 0.8333, 0.1676], ["Ga", 1.0, 0.3333, 0.1676], ["N", 0.0, 0.5, 0.1813], ["N", 0.1667, 0.8333, 0.1813], ["N", 0.0, 0.0, 0.1813], ["N", 0.1667, 0.3333, 0.1813], ["N", 0.3333, 0.6667, 0.1813], ["N", 0.3333, 0.1667, 0.1813], ["N", 0.5, 0.5, 0.1813], ["N", 0.6667, 0.8333, 0.1813], ["N", 0.5, 0.0, 0.1813], ["N", 0.6667, 0.3333, 0.1813], ["N", 0.8333, 0.6667, 0.1813], ["N", 0.8333, 0.1667, 0.1813], ["Ga", 0.0, 0.5, 0.2234], ["Ga", 0.1667, 0.8333, 0.2234], ["Ga", 0.0, 0.0, 0.2234], ["Ga", 0.1667, 0.3333, 0.2234], ["Ga", 0.3333, 0.6667, 0.2234], ["Ga", 0.3333, 0.1667, 0.2234], ["Ga", 0.5, 0.5, 0.2234], ["Ga", 0.6667, 0.8333, 0.2234], ["Ga", 0.5, 0.0, 0.2234], ["Ga", 0.6667, 0.3333, 0.2234], ["Ga", 0.8333, 0.6667, 0.2234], ["Ga", 0.8333, 0.1667, 0.2234], ["N", 0.1667, 0.6667, 0.2372], ["N", 0.3333, 1.0, 0.2372], ["N", 0.1667, 0.1667, 0.2372], ["N", 0.3333, 0.5, 0.2372], ["N", 0.5, 0.8333, 0.2372], ["N", 0.5, 0.3333, 0.2372], ["N", 0.6667, 0.6667, 0.2372], ["N", 0.8333, 1.0, 0.2372], ["N", 0.6667, 0.1667, 0.2372], ["N", 0.8333, 0.5, 0.2372], ["N", 0.0, 0.8333, 0.2372], ["N", 1.0, 0.3333, 0.2372], ["H", 0.3333, 1.0, 0.2591], ["H", 0.1667, 0.1667, 0.2591], ["H", 0.3333, 0.5, 0.2591], ["H", 0.5, 0.8333, 0.2591], ["H", 0.6667, 0.6667, 0.2591], ["H", 0.6667, 0.1667, 0.2591], ["H", 0.8333, 0.5, 0.2591], ["H", 0.0, 0.8333, 0.2591], ["H", 1.0, 0.3333, 0.2591], ["O", 0.5621, 0.8972, 0.9066], ["Ga", 0.1516, 0.2288, 0.8345], ["O", 0.829, 0.0217, 0.9113], ["O", 0.1141, 0.4847, 0.7899], ["O", 0.5565, 0.8024, 0.8569], ["O", 0.5667, 0.9606, 0.7932], ["O", 0.9638, 0.3344, 0.7366], ["Ga", 0.6827, 0.5741, 0.881], ["Ga", 0.6397, 0.4742, 0.7543], ["O", 0.6923, 0.7142, 0.9054], ["Ga", 0.3758, 0.4287, 0.7323], ["Ga", 0.2122, 0.1864, 0.9493], ["Nb", 0.951, 0.8671, 0.8382], ["O", 0.5718, 0.576, 0.7358], ["O", 0.4946, 0.1446, 0.9008], ["Ga", 0.4215, 0.8442, 0.8778], ["Ga", 0.1732, 0.4638, 0.9391], ["Ga", 0.7034, 0.8726, 0.8865], ["O", 0.3103, 0.8364, 0.6844], ["O", 0.8607, 0.0774, 0.7587], ["Ga", 0.5882, 0.2928, 0.9272], ["O", 0.1094, 0.039, 0.8397], ["Ga", 0.9506, 0.6259, 0.7307], ["O", 0.1525, 0.3392, 0.6433], ["O", 0.0914, 0.9003, 0.6887], ["O", 0.5479, 0.415, 0.9072], ["Ga", 0.8266, 0.8596, 0.6603], ["O", 0.3315, 0.1521, 0.6435], ["O", 0.0371, 0.8468, 0.9097], ["O", 0.0683, 0.0575, 0.7462], ["Nb", 0.2877, 0.7015, 0.7106], ["O", 0.1963, 0.1941, 0.9111], ["O", 0.641, 0.4414, 0.6847], ["Nb", 0.4286, 0.6156, 0.8415], ["O", 0.194, 0.3421, 0.744], ["O", 0.2207, 0.5324, 0.6908], ["Ga", 0.0201, 0.849, 0.948], ["O", 0.6737, 0.8388, 0.9605], ["Ga", 0.99, 0.9097, 0.7203], ["O", 0.3675, 0.1865, 0.9611], ["O", 0.8065, 0.8373, 0.6996], ["O", 0.3727, 0.665, 0.6423], ["Ga", 0.1529, 0.4605, 0.8736], ["Ga", 0.0086, 0.1634, 0.9027], ["O", 0.2933, 0.263, 0.8057], ["Nb", 0.444, 0.7626, 0.7754], ["Ga", 0.2737, 0.9888, 0.6706], ["O", 0.6906, 0.3306, 0.9602], ["O", 0.8457, 0.9128, 0.8606], ["O", 0.332, 0.0377, 0.7834], ["Ga", 0.8574, 0.4221, 0.8812], ["O", 0.836, 0.1755, 0.6421], ["O", 0.2746, 0.8179, 0.9049], ["Nb", 0.4669, 0.314, 0.6719], ["O", 0.9866, 0.1318, 0.6955], ["O", 0.4915, 0.9614, 0.9588], ["O", 0.7603, 0.3058, 0.9104], ["O", 0.4827, 0.6525, 0.8015], ["Ga", 0.0157, 0.7296, 0.6625], ["Ga", 0.3223, 0.8223, 0.9432], ["O", 0.4982, 0.5253, 0.8644], ["O", 0.4515, 0.3195, 0.7492], ["Ga", 0.726, 0.0958, 0.7765], ["O", 0.7805, 0.2912, 0.6883], ["O", 0.3616, 0.3845, 0.6928], ["O", 0.3636, 0.2491, 0.8637], ["O", 0.0785, 0.2535, 0.8688], ["Ga", 0.6723, 0.6818, 0.9443], ["O", 0.4468, 0.448, 0.6422], ["O", 0.9576, 0.5394, 0.6421], ["O", 0.4216, 0.1447, 0.6905], ["Ga", 0.8643, 0.3172, 0.9424], ["Nb", 0.9574, 0.386, 0.812], ["O", 0.6496, 0.301, 0.6428], ["O", 0.8549, 0.72, 0.644], ["O", 0.9084, 0.8808, 0.8003], ["Ga", 0.51, 0.8367, 0.6621], ["O", 0.0499, 0.0187, 0.962], ["Ga", 0.8048, 0.4483, 0.6685], ["O", 0.0649, 0.7745, 0.8522], ["Ga", 0.98, 0.0499, 0.7824], ["Ga", 0.0168, 0.1929, 0.732], ["O", 0.5072, 0.1846, 0.8194], ["Ga", 0.6368, 0.7491, 0.7189], ["Ga", 0.6718, 0.1457, 0.6618], ["O", 0.0646, 0.5466, 0.8966], ["O", 0.8467, 0.71, 0.9607], ["Nb", 0.0729, 0.725, 0.8891], ["O", 0.7872, 0.2442, 0.7997], ["O", 0.6792, 0.3662, 0.8572], ["O", 0.4242, 0.9827, 0.8523], ["O", 0.2801, 0.4765, 0.9046], ["O", 0.9741, 0.0172, 0.6425], ["O", 0.8606, 0.5873, 0.8911], ["O", 0.6661, 0.8384, 0.6431], ["Ga", 0.9959, 0.1854, 0.6595], ["O", 0.7889, 0.4584, 0.742], ["O", 0.7933, 0.1439, 0.9613], ["Ga", 0.7327, 0.4902, 0.8235], ["O", 0.341, 0.6063, 0.7467], ["O", 0.4857, 0.7254, 0.696], ["O", 0.2984, 0.665, 0.8612], ["O", 0.5348, 0.528, 0.9607], ["O", 0.2495, 0.4455, 0.8391], ["O", 0.1695, 0.8288, 0.9616], ["Ga", 0.3135, 0.4887, 0.6627], ["Ga", 0.5661, 0.9772, 0.7252], ["O", 0.6237, 0.9983, 0.6883], ["O", 0.119, 0.6267, 0.7348], ["Nb", 0.414, 0.2282, 0.7878], ["O", 0.3229, 0.7838, 0.7983], ["O", 0.5177, 0.9938, 0.6412], ["O", 0.8976, 0.5157, 0.8093], ["O", 0.6161, 0.8564, 0.7471], ["O", 0.0104, 0.3105, 0.9221], ["O", 0.9311, 0.6024, 0.6916], ["O", 0.1714, 0.8496, 0.6412], ["O", 0.9647, 0.397, 0.8533], ["O", 0.765, 0.6465, 0.8435], ["O", 0.9217, 0.7585, 0.7439], ["Nb", 0.4909, 0.1911, 0.8627], ["Ga", 0.1362, 0.4726, 0.7518], ["O", 0.2992, 0.6506, 0.9575], ["Ga", 0.4181, 0.9764, 0.8108], ["O", 0.6091, 0.4287, 0.7931], ["Ga", 0.6718, 0.984, 0.9394], ["Ga", 0.3617, 0.3667, 0.8948], ["O", 0.3921, 0.8584, 0.7394], ["O", 0.6515, 0.1454, 0.7444], ["Ga", 0.7919, 0.3033, 0.7272], ["O", 0.0172, 0.1987, 0.8069], ["O", 0.0115, 0.472, 0.9605], ["O", 0.1979, 0.338, 0.9634]]}, "definitions": "The barrier for holes is the channel's valence edge less the insulator's, and that for electrons is the insulator's conduction edge less the channel's. By our own rule, the glass's valence edge passes over one filled level for every 20 anions, which in oxides usually puts it 0.2 to 0.7 eV under the highest, and with nitrogen can put it further. Its conduction edge passes over up to as many empty levels that are spread over fewer than ten atoms.", "run_times": ["r²SCAN and HSE06 on the channel's crystal (4 atoms): 11 s on 16 vCPUs (Intel Xeon).", "melt, quench and vibrations of the glass with PET-MAD, 6 runs (119 atoms): 2,538 to 2,994 s each on 4 vCPUs (AMD EPYC).", "r²SCAN relaxation of the glass in the DFT code, 6 runs (119 atoms): 226 to 784 s each on 16 vCPUs (AMD EPYC).", "levels of the glass in the DFT code, once with HSE06 and twice with dielectric-dependent PBE0, 6 runs (119 atoms): 378 to 863 s each on 16 vCPUs (AMD EPYC, Intel Xeon).", "melt and quench of the insulator on the channel with PET-MAD, 10 runs (301 atoms): 961 to 3,075 s each on 16 vCPUs (AMD EPYC, Intel Xeon).", "r²SCAN relaxation of the stack in the DFT code, 10 runs (391 atoms): 433 to 1,343 s each on 16 vCPUs (AMD EPYC, Intel Xeon)."]}